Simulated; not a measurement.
{"formula": "Y3IrGa3Ge2", "space_group": "P-62m", "property": "Bader charges", "method": {"name": "r²SCAN, with Bader's analysis of the density", "program": "our DFT code", "known_error": "In our tests on over 100 crystals, our DFT code's and VASP's mean charges of an element differed by 0.01 e in the median, and by about 0.3 e at most, in perchlorates, where our DFT code's match a calculation with all the electrons."}, "notes": ["A Bader charge is not an oxidation state: in a salt it's usually smaller, and in an alloy it also counts how the atoms share the space.", "Our own script averages the atoms' charges, and gives any maximum of the density on a bond between two like atoms of a non-metal or metalloid to those atoms.", "Electrons between the atoms, as in an electride, count as an atom's unless the density has a maximum there.", "The values leave out spin–orbit coupling."], "structure": {"cell": {"a": 6.967, "c": 4.197}, "sites": [["Y", "3f", 0.4113, 0, 0], ["Ir", "1a", 0, 0, 0], ["Ga", "3g", 0.7697, 0, 0.5], ["Ge", "2d", "1/3", "2/3", 0.5]], "relaxed_in": "r²SCAN", "starting_structure": "a calculated one from the Alexandria database"}, "values": {"mean_charges_e": {"Y": 1.62, "Ir": -1.75, "Ga": 0.02, "Ge": -1.59}, "mean_basin_volumes_Å3": {"Y": 15.6, "Ir": 25.0, "Ga": 17.2, "Ge": 26.5}}, "ground_state": {"method": "r²SCAN", "program": "our DFT code", "energy_above_hull_meV_per_atom": 0, "magnetic_order": "none"}, "run_times": {"this_property": ["Our DFT code, r²SCAN single point with Bader charges (9 atoms, 588 k-points): 35 s on 4 vCPUs (AMD EPYC)."]}}